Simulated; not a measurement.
{"material": "amorphous Ca₂Y₂O₅ on GaN", "family": "amorphous insulators on GaN and silicon carbide", "design": {"channel": "GaN", "host": "Y", "guest": "Ca", "share": 0.5, "nitrogen": 0}, "what": "one periodic stack of partly crystallised Ca₂Y₂O₅ and GaN(0001), with two interfaces", "formula": "Ca24Ga120Y24H18N120O69", "method": "Quenched from the melt with the learned potential PET-MAD, and partly relaxed in r²SCAN with the channel's inner planes held. The barriers use this stack's line-up, HSE06 edges for the channel, and dielectric-dependent PBE0 edges for the vibrating glass. The channel is two mirrored halves, whose backs are capped with hydrogen and face each other across a gap.", "check_against_measurements": {"summary": "Barriers for holes were compared with 18 photoemission values from three groups, mostly of simple oxides on GaN. A change of insulator within one group's values was 0.63 eV off, against 1.03 eV for predicting no change, but among the metal oxides alone it was hardly better than predicting no change. Barriers for electrons failed the same check (1.6 eV off, no better than no change), and oxynitrides, the interface's own dipole and the other properties are unchecked.", "properties": {"barrier for holes": {"bar": "missed, with an error in a change of 0.63 eV, where 0.5 was allowed and predicting no change gives 1.03", "least_change_taken_as_resolved": "0.65 eV"}}, "failed": {"barrier for electrons": "an error in a change of 1.63 eV, against a bar of 0.50 and 1.60 for predicting no change"}}, "known_limit": "Against 12 measured cases on GaN and SiC, ten of this method's conduction edges were within about 0.8 eV, as often high as low. MgO's was about 3 eV too low, and that of an oxide of Al and Ti 1.5 eV too high. So a change in the barrier for electrons between insulators was no better than predicting none.", "caveats": ["By our own rule, a cell is partly crystallised if its cations' strongest Bragg peak is over half a perfect crystal's. Glassy ones have 0.15 to 0.4 of it, and some lie between.", "The hybrid's gaps of these glasses can miss those of real films by about 2 eV either way. Silica's is 9.9 eV against a measured 8.9 (Afanas'ev and Stesmans, 2000), and MgO's barriers on GaN are 2.3 eV for holes and 0.1 for electrons, against a measured 1.2 and 2.8 (Supardan and colleagues, 2019)."], "quench_ps": 13.8, "partly_crystallised": true, "strongest_bragg_peak_of_the_cations": 0.524, "barriers_ev": {"electrons": 1.69, "holes": 0.484}, "r2scan_gap_at_one_k_point_ev": 1.928, "largest_force_left_ev_angstrom": 0.067, "structure_from_learned_potential": {"lattice_angstrom": [[9.567, 5.524, 0.0], [-9.567, 5.524, 0.0], [0.0, 0.0, 47.905]], "sites_fractional": [["Ga", 0.9867, 0.4897, 0.5866], ["Ga", 0.1644, 0.8214, 0.5876], ["Ga", 0.0152, 0.0092, 0.5878], ["Ga", 0.1662, 0.3422, 0.5857], ["Ga", 0.3351, 0.6683, 0.5767], ["Ga", 0.3357, 0.1629, 0.5852], ["Ga", 0.5001, 0.4925, 0.5874], ["Ga", 0.6605, 0.8296, 0.5887], ["Ga", 0.4982, 0.0039, 0.5884], ["Ga", 0.6728, 0.3372, 0.5768], ["Ga", 0.835, 0.6811, 0.5877], ["Ga", 0.8331, 0.1554, 0.5883], ["N", 0.1593, 0.6539, 0.5718], ["N", 0.3294, 0.992, 0.5728], ["N", 0.1756, 0.1784, 0.5721], ["N", 0.3389, 0.5018, 0.5718], ["N", 0.5004, 0.84, 0.5721], ["N", 0.5016, 0.3304, 0.5708], ["N", 0.6616, 0.6645, 0.5735], ["N", 0.8349, 0.9913, 0.5738], ["N", 0.6698, 0.1656, 0.5732], ["N", 0.8336, 0.5114, 0.5713], ["N", 0.0072, 0.8375, 0.5732], ["N", 0.993, 0.3265, 0.5726], ["Ga", 0.1636, 0.6656, 0.5307], ["Ga", 0.3326, 0.9984, 0.5321], ["Ga", 0.1671, 0.1675, 0.5317], ["Ga", 0.334, 0.4976, 0.5306], ["Ga", 0.5032, 0.8368, 0.5309], ["Ga", 0.4981, 0.333, 0.5303], ["Ga", 0.6663, 0.6666, 0.5326], ["Ga", 0.8342, 0.9984, 0.5328], ["Ga", 0.6674, 0.164, 0.5312], ["Ga", 0.8357, 0.5043, 0.5305], ["Ga", 0.0011, 0.8346, 0.5324], ["Ga", 0.9987, 0.3319, 0.5319], ["N", 0.0, 0.5, 0.5181], ["N", 0.1667, 0.8333, 0.5181], ["N", 0.0, 0.0, 0.5181], ["N", 0.1667, 0.3333, 0.5181], ["N", 0.3333, 0.6667, 0.5181], ["N", 0.3333, 0.1667, 0.5181], ["N", 0.5, 0.5, 0.5181], ["N", 0.6667, 0.8333, 0.5181], ["N", 0.5, 0.0, 0.5181], ["N", 0.6667, 0.3333, 0.5181], ["N", 0.8333, 0.6667, 0.5181], ["N", 0.8333, 0.1667, 0.5181], ["Ga", 0.0, 0.5, 0.4773], ["Ga", 0.1667, 0.8333, 0.4773], ["Ga", 0.0, 0.0, 0.4773], ["Ga", 0.1667, 0.3333, 0.4773], ["Ga", 0.3333, 0.6667, 0.4773], ["Ga", 0.3333, 0.1667, 0.4773], ["Ga", 0.5, 0.5, 0.4773], ["Ga", 0.6667, 0.8333, 0.4773], ["Ga", 0.5, 0.0, 0.4773], ["Ga", 0.6667, 0.3333, 0.4773], ["Ga", 0.8333, 0.6667, 0.4773], ["Ga", 0.8333, 0.1667, 0.4773], ["N", 0.1667, 0.6667, 0.4639], ["N", 0.3333, 1.0, 0.4639], ["N", 0.1667, 0.1667, 0.4639], ["N", 0.3333, 0.5, 0.4639], ["N", 0.5, 0.8333, 0.4639], ["N", 0.5, 0.3333, 0.4639], ["N", 0.6667, 0.6667, 0.4639], ["N", 0.8333, 1.0, 0.4639], ["N", 0.6667, 0.1667, 0.4639], ["N", 0.8333, 0.5, 0.4639], ["N", 0.0, 0.8333, 0.4639], ["N", 1.0, 0.3333, 0.4639], ["Ga", 0.1667, 0.6667, 0.423], ["Ga", 0.3333, 1.0, 0.423], ["Ga", 0.1667, 0.1667, 0.423], ["Ga", 0.3333, 0.5, 0.423], ["Ga", 0.5, 0.8333, 0.423], ["Ga", 0.5, 0.3333, 0.423], ["Ga", 0.6667, 0.6667, 0.423], ["Ga", 0.8333, 1.0, 0.423], ["Ga", 0.6667, 0.1667, 0.423], ["Ga", 0.8333, 0.5, 0.423], ["Ga", 0.0, 0.8333, 0.423], ["Ga", 1.0, 0.3333, 0.423], ["N", 0.0, 0.5, 0.4097], ["N", 0.1667, 0.8333, 0.4097], ["N", 0.0, 0.0, 0.4097], ["N", 0.1667, 0.3333, 0.4097], ["N", 0.3333, 0.6667, 0.4097], ["N", 0.3333, 0.1667, 0.4097], ["N", 0.5, 0.5, 0.4097], ["N", 0.6667, 0.8333, 0.4097], ["N", 0.5, 0.0, 0.4097], ["N", 0.6667, 0.3333, 0.4097], ["N", 0.8333, 0.6667, 0.4097], ["N", 0.8333, 0.1667, 0.4097], ["Ga", 0.0, 0.5, 0.3688], ["Ga", 0.1667, 0.8333, 0.3688], ["Ga", 0.0, 0.0, 0.3688], ["Ga", 0.1667, 0.3333, 0.3688], ["Ga", 0.3333, 0.6667, 0.3688], ["Ga", 0.3333, 0.1667, 0.3688], ["Ga", 0.5, 0.5, 0.3688], ["Ga", 0.6667, 0.8333, 0.3688], ["Ga", 0.5, 0.0, 0.3688], ["Ga", 0.6667, 0.3333, 0.3688], ["Ga", 0.8333, 0.6667, 0.3688], ["Ga", 0.8333, 0.1667, 0.3688], ["N", 0.1667, 0.6667, 0.3555], ["N", 0.3333, 1.0, 0.3555], ["N", 0.1667, 0.1667, 0.3555], ["N", 0.3333, 0.5, 0.3555], ["N", 0.5, 0.8333, 0.3555], ["N", 0.5, 0.3333, 0.3555], ["N", 0.6667, 0.6667, 0.3555], ["N", 0.8333, 1.0, 0.3555], ["N", 0.6667, 0.1667, 0.3555], ["N", 0.8333, 0.5, 0.3555], ["N", 0.0, 0.8333, 0.3555], ["N", 1.0, 0.3333, 0.3555], ["H", 0.3333, 1.0, 0.3342], ["H", 0.1667, 0.1667, 0.3342], ["H", 0.3333, 0.5, 0.3342], ["H", 0.5, 0.8333, 0.3342], ["H", 0.6667, 0.6667, 0.3342], ["H", 0.6667, 0.1667, 0.3342], ["H", 0.8333, 0.5, 0.3342], ["H", 0.0, 0.8333, 0.3342], ["H", 1.0, 0.3333, 0.3342], ["Ga", 0.9919, 0.4939, 0.9987], ["Ga", 0.1718, 0.8322, 0.9966], ["Ga", 0.0021, 0.9983, 0.998], ["Ga", 0.1765, 0.3395, 0.9979], ["Ga", 0.3253, 0.6626, 0.9982], ["Ga", 0.3326, 0.165, 0.0094], ["Ga", 0.5057, 0.5101, 0.999], ["Ga", 0.6638, 0.8354, 0.0103], ["Ga", 0.509, 0.0107, 0.0001], ["Ga", 0.666, 0.3374, 0.9982], ["Ga", 0.841, 0.6703, 0.0001], ["Ga", 0.8403, 0.1701, 0.9977], ["N", 0.1613, 0.6641, 0.0126], ["N", 0.3359, 0.9986, 0.0137], ["N", 0.1645, 0.1661, 0.0133], ["N", 0.3383, 0.5053, 0.0132], ["N", 0.4947, 0.8342, 0.0131], ["N", 0.4987, 0.337, 0.0134], ["N", 0.6725, 0.6714, 0.0145], ["N", 0.8361, 0.0013, 0.0133], ["N", 0.676, 0.1753, 0.0131], ["N", 0.8289, 0.5002, 0.0137], ["N", 0.0089, 0.8377, 0.0127], ["N", 0.0067, 0.3331, 0.0125], ["Ga", 0.165, 0.6659, 0.0532], ["Ga", 0.3327, 0.9965, 0.055], ["Ga", 0.1638, 0.1671, 0.0548], ["Ga", 0.3336, 0.5006, 0.0536], ["Ga", 0.4957, 0.8326, 0.055], ["Ga", 0.5029, 0.3362, 0.0549], ["Ga", 0.6678, 0.6646, 0.0554], ["Ga", 0.8368, 0.0036, 0.0549], ["Ga", 0.6691, 0.1689, 0.0536], ["Ga", 0.8334, 0.4998, 0.054], ["Ga", 0.002, 0.8341, 0.0534], ["Ga", 0.0012, 0.334, 0.0532], ["N", 0.0, 0.5, 0.0676], ["N", 0.1667, 0.8333, 0.0676], ["N", 0.0, 0.0, 0.0676], ["N", 0.1667, 0.3333, 0.0676], ["N", 0.3333, 0.6667, 0.0676], ["N", 0.3333, 0.1667, 0.0676], ["N", 0.5, 0.5, 0.0676], ["N", 0.6667, 0.8333, 0.0676], ["N", 0.5, 0.0, 0.0676], ["N", 0.6667, 0.3333, 0.0676], ["N", 0.8333, 0.6667, 0.0676], ["N", 0.8333, 0.1667, 0.0676], ["Ga", 0.0, 0.5, 0.1084], ["Ga", 0.1667, 0.8333, 0.1084], ["Ga", 0.0, 0.0, 0.1084], ["Ga", 0.1667, 0.3333, 0.1084], ["Ga", 0.3333, 0.6667, 0.1084], ["Ga", 0.3333, 0.1667, 0.1084], ["Ga", 0.5, 0.5, 0.1084], ["Ga", 0.6667, 0.8333, 0.1084], ["Ga", 0.5, 0.0, 0.1084], ["Ga", 0.6667, 0.3333, 0.1084], ["Ga", 0.8333, 0.6667, 0.1084], ["Ga", 0.8333, 0.1667, 0.1084], ["N", 0.1667, 0.6667, 0.1218], ["N", 0.3333, 1.0, 0.1218], ["N", 0.1667, 0.1667, 0.1218], ["N", 0.3333, 0.5, 0.1218], ["N", 0.5, 0.8333, 0.1218], ["N", 0.5, 0.3333, 0.1218], ["N", 0.6667, 0.6667, 0.1218], ["N", 0.8333, 1.0, 0.1218], ["N", 0.6667, 0.1667, 0.1218], ["N", 0.8333, 0.5, 0.1218], ["N", 0.0, 0.8333, 0.1218], ["N", 1.0, 0.3333, 0.1218], ["Ga", 0.1667, 0.6667, 0.1626], ["Ga", 0.3333, 1.0, 0.1626], ["Ga", 0.1667, 0.1667, 0.1626], ["Ga", 0.3333, 0.5, 0.1626], ["Ga", 0.5, 0.8333, 0.1626], ["Ga", 0.5, 0.3333, 0.1626], ["Ga", 0.6667, 0.6667, 0.1626], ["Ga", 0.8333, 1.0, 0.1626], ["Ga", 0.6667, 0.1667, 0.1626], ["Ga", 0.8333, 0.5, 0.1626], ["Ga", 0.0, 0.8333, 0.1626], ["Ga", 1.0, 0.3333, 0.1626], ["N", 0.0, 0.5, 0.176], ["N", 0.1667, 0.8333, 0.176], ["N", 0.0, 0.0, 0.176], ["N", 0.1667, 0.3333, 0.176], ["N", 0.3333, 0.6667, 0.176], ["N", 0.3333, 0.1667, 0.176], ["N", 0.5, 0.5, 0.176], ["N", 0.6667, 0.8333, 0.176], ["N", 0.5, 0.0, 0.176], ["N", 0.6667, 0.3333, 0.176], ["N", 0.8333, 0.6667, 0.176], ["N", 0.8333, 0.1667, 0.176], ["Ga", 0.0, 0.5, 0.2169], ["Ga", 0.1667, 0.8333, 0.2169], ["Ga", 0.0, 0.0, 0.2169], ["Ga", 0.1667, 0.3333, 0.2169], ["Ga", 0.3333, 0.6667, 0.2169], ["Ga", 0.3333, 0.1667, 0.2169], ["Ga", 0.5, 0.5, 0.2169], ["Ga", 0.6667, 0.8333, 0.2169], ["Ga", 0.5, 0.0, 0.2169], ["Ga", 0.6667, 0.3333, 0.2169], ["Ga", 0.8333, 0.6667, 0.2169], ["Ga", 0.8333, 0.1667, 0.2169], ["N", 0.1667, 0.6667, 0.2302], ["N", 0.3333, 1.0, 0.2302], ["N", 0.1667, 0.1667, 0.2302], ["N", 0.3333, 0.5, 0.2302], ["N", 0.5, 0.8333, 0.2302], ["N", 0.5, 0.3333, 0.2302], ["N", 0.6667, 0.6667, 0.2302], ["N", 0.8333, 1.0, 0.2302], ["N", 0.6667, 0.1667, 0.2302], ["N", 0.8333, 0.5, 0.2302], ["N", 0.0, 0.8333, 0.2302], ["N", 1.0, 0.3333, 0.2302], ["H", 0.3333, 1.0, 0.2515], ["H", 0.1667, 0.1667, 0.2515], ["H", 0.3333, 0.5, 0.2515], ["H", 0.5, 0.8333, 0.2515], ["H", 0.6667, 0.6667, 0.2515], ["H", 0.6667, 0.1667, 0.2515], ["H", 0.8333, 0.5, 0.2515], ["H", 0.0, 0.8333, 0.2515], ["H", 1.0, 0.3333, 0.2515], ["O", 0.6283, 0.5906, 0.7365], ["O", 0.5033, 0.44, 0.9086], ["O", 0.115, 0.2156, 0.6778], ["Y", 0.4854, 0.746, 0.7044], ["Ca", 0.2748, 0.4433, 0.8191], ["Y", 0.4052, 0.8662, 0.9345], ["O", 0.3558, 0.8141, 0.6769], ["O", 0.2682, 0.6307, 0.7271], ["Ca", 0.0865, 0.2251, 0.7597], ["O", 0.4853, 0.4451, 0.6245], ["O", 0.7256, 0.8194, 0.8543], ["O", 0.9699, 0.6359, 0.9082], ["Ca", 0.5159, 0.4243, 0.704], ["Ca", 0.9704, 0.2218, 0.8652], ["O", 0.5367, 0.0312, 0.8117], ["O", 0.4394, 0.2199, 0.8524], ["O", 0.1759, 0.3904, 0.6233], ["Y", 0.4071, 0.8662, 0.7776], ["Y", 0.5616, 0.1089, 0.8591], ["O", 0.0466, 0.8791, 0.8271], ["O", 0.0917, 0.5869, 0.8465], ["Y", 0.3287, 0.3038, 0.8785], ["O", 0.2852, 0.6943, 0.9039], ["O", 0.4385, 0.4228, 0.7978], ["Ca", 0.93, 0.928, 0.6544], ["O", 0.8993, 0.4546, 0.7867], ["O", 0.2179, 0.1783, 0.9136], ["Ca", 0.3962, 0.2924, 0.9454], ["Ca", 0.9654, 0.3114, 0.6478], ["Ca", 0.845, 0.403, 0.7017], ["O", 0.72, 0.8118, 0.6824], ["O", 0.0837, 0.0583, 0.6237], ["O", 0.7332, 0.3613, 0.905], ["Y", 0.7274, 0.525, 0.9307], ["O", 0.627, 0.3302, 0.9605], ["O", 0.889, 0.0584, 0.8984], ["Ca", 0.4068, 0.5724, 0.9313], ["Y", 0.2616, 0.2661, 0.6429], ["Ca", 0.9512, 0.6294, 0.6487], ["O", 0.3933, 0.5435, 0.6796], ["O", 0.9901, 0.9942, 0.9598], ["O", 0.8482, 0.6907, 0.9625], ["Ca", 0.6284, 0.8742, 0.8199], ["Y", 0.7284, 0.2105, 0.7929], ["Ca", 0.755, 0.8266, 0.9489], ["O", 0.8518, 0.6962, 0.7853], ["O", 0.9384, 0.9644, 0.7383], ["O", 0.9513, 0.6073, 0.7282], ["O", 0.5369, 0.5325, 0.9619], ["Y", 0.1781, 0.7629, 0.708], ["O", 0.4109, 0.1993, 0.6781], ["O", 0.5263, 0.0358, 0.9629], ["O", 0.8431, 0.725, 0.6251], ["Y", 0.0348, 0.1874, 0.9325], ["Y", 0.6457, 0.9909, 0.6535], ["O", 0.6254, 0.0934, 0.7545], ["O", 0.1634, 0.2375, 0.8462], ["Ca", 0.4006, 0.2545, 0.7663], ["O", 0.5109, 0.8859, 0.8598], ["O", 0.7811, 0.2482, 0.8469], ["O", 0.7038, 0.2154, 0.6712], ["O", 0.0745, 0.5161, 0.676], ["Y", 0.6732, 0.9084, 0.8911], ["Y", 0.006, 0.6661, 0.8118], ["O", 0.3147, 0.9738, 0.7269], ["Ca", 0.8392, 0.7516, 0.7135], ["Y", 0.8902, 0.4692, 0.8729], ["Y", 0.0933, 0.5576, 0.9298], ["Ca", 0.6279, 0.6382, 0.6492], ["O", 0.5635, 0.8018, 0.9291], ["O", 0.3041, 0.6563, 0.9604], ["O", 0.4149, 0.7093, 0.806], ["O", 0.7102, 0.4918, 0.6701], ["Y", 0.7516, 0.5055, 0.7589], ["Y", 0.5342, 0.1138, 0.7127], ["Y", 0.9552, 0.9215, 0.7842], ["O", 0.2905, 0.3104, 0.7301], ["O", 0.6044, 0.8066, 0.6253], ["O", 0.8442, 0.1487, 0.9599], ["Ca", 0.4385, 0.5768, 0.7661], ["O", 0.1892, 0.4326, 0.7777], ["O", 0.8254, 0.1138, 0.626], ["O", 0.6145, 0.3188, 0.7866], ["O", 0.6233, 0.9789, 0.7016], ["O", 0.7925, 0.572, 0.8508], ["O", 0.0672, 0.8575, 0.6823], ["O", 0.3847, 0.5274, 0.8636], ["O", 0.8273, 0.0355, 0.7871], ["Ca", 0.5966, 0.4147, 0.8237], ["O", 0.9154, 0.4484, 0.6218], ["O", 0.5754, 0.0483, 0.9048], ["O", 0.1999, 0.8422, 0.9584], ["O", 0.1754, 0.1018, 0.7816], ["O", 0.6346, 0.3321, 0.7261], ["Ca", 0.9123, 0.8097, 0.8659], ["O", 0.2153, 0.3364, 0.9607], ["Y", 0.0817, 0.5255, 0.7589], ["Ca", 0.2959, 0.9649, 0.6488], ["Ca", 0.0306, 0.8394, 0.9343], ["Y", 0.7418, 0.9926, 0.7409], ["O", 0.3701, 0.1664, 0.6225], ["Ca", 0.263, 0.628, 0.6467], ["Y", 0.7048, 0.2064, 0.9367], ["O", 0.9421, 0.4559, 0.9624], ["O", 0.9916, 0.33, 0.7302], ["Y", 0.1849, 0.4116, 0.7034], ["O", 0.0316, 0.3676, 0.9043], ["O", 0.1697, 0.7697, 0.6242], ["O", 0.5427, 0.8068, 0.7505], ["Ca", 0.6161, 0.6036, 0.8737], ["Ca", 0.2299, 0.0963, 0.8253], ["O", 0.1776, 0.7385, 0.7815], ["Y", 0.5861, 0.2913, 0.6475], ["Ca", 0.1845, 0.0839, 0.7087], ["O", 0.7714, 0.7358, 0.9084], ["Y", 0.3153, 0.6837, 0.8597], ["O", 0.5098, 0.0276, 0.6265]]}, "structure_after_r2scan": {"lattice_angstrom": [[9.567, 5.524, 0.0], [-9.567, 5.524, 0.0], [0.0, 0.0, 47.905]], "sites_fractional": [["Ga", 0.9862, 0.4881, 0.5868], ["Ga", 0.1634, 0.8199, 0.5877], ["Ga", 0.0137, 0.0083, 0.5881], ["Ga", 0.1657, 0.3408, 0.5858], ["Ga", 0.3347, 0.6673, 0.5774], ["Ga", 0.335, 0.1613, 0.5853], ["Ga", 0.4989, 0.4909, 0.5873], ["Ga", 0.6594, 0.828, 0.5889], ["Ga", 0.4971, 0.0021, 0.5885], ["Ga", 0.6733, 0.3368, 0.5776], ["Ga", 0.8342, 0.6797, 0.5878], ["Ga", 0.8311, 0.154, 0.5885], ["N", 0.1591, 0.653, 0.5717], ["N", 0.3288, 0.9907, 0.5728], ["N", 0.175, 0.1771, 0.5722], ["N", 0.3381, 0.5008, 0.5717], ["N", 0.5, 0.8388, 0.5722], ["N", 0.5015, 0.3289, 0.5709], ["N", 0.6609, 0.6633, 0.5735], ["N", 0.834, 0.9906, 0.5739], ["N", 0.6687, 0.1646, 0.5732], ["N", 0.8338, 0.5107, 0.5714], ["N", 0.0065, 0.8371, 0.5732], ["N", 0.9924, 0.325, 0.5726], ["Ga", 0.1636, 0.6654, 0.531], ["Ga", 0.3325, 0.9981, 0.5323], ["Ga", 0.1671, 0.1675, 0.532], ["Ga", 0.3339, 0.4978, 0.5309], ["Ga", 0.503, 0.8366, 0.5312], ["Ga", 0.4984, 0.3328, 0.5306], ["Ga", 0.6662, 0.6665, 0.5328], ["Ga", 0.834, 0.9981, 0.5331], ["Ga", 0.6673, 0.164, 0.5316], ["Ga", 0.8355, 0.5043, 0.5308], ["Ga", 0.0011, 0.8346, 0.5326], ["Ga", 0.9985, 0.3315, 0.5322], ["N", 0.0, 0.5, 0.5181], ["N", 0.1667, 0.8333, 0.5181], ["N", 0.0, 0.0, 0.5181], ["N", 0.1667, 0.3333, 0.5181], ["N", 0.3333, 0.6667, 0.5181], ["N", 0.3333, 0.1667, 0.5181], ["N", 0.5, 0.5, 0.5181], ["N", 0.6667, 0.8333, 0.5181], ["N", 0.5, 0.0, 0.5181], ["N", 0.6667, 0.3333, 0.5181], ["N", 0.8333, 0.6667, 0.5181], ["N", 0.8333, 0.1667, 0.5181], ["Ga", 0.0, 0.5, 0.4773], ["Ga", 0.1667, 0.8333, 0.4773], ["Ga", 0.0, 0.0, 0.4773], ["Ga", 0.1667, 0.3333, 0.4773], ["Ga", 0.3333, 0.6667, 0.4773], ["Ga", 0.3333, 0.1667, 0.4773], ["Ga", 0.5, 0.5, 0.4773], ["Ga", 0.6667, 0.8333, 0.4773], ["Ga", 0.5, 0.0, 0.4773], ["Ga", 0.6667, 0.3333, 0.4773], ["Ga", 0.8333, 0.6667, 0.4773], ["Ga", 0.8333, 0.1667, 0.4773], ["N", 0.1667, 0.6667, 0.4639], ["N", 0.3333, 1.0, 0.4639], ["N", 0.1667, 0.1667, 0.4639], ["N", 0.3333, 0.5, 0.4639], ["N", 0.5, 0.8333, 0.4639], ["N", 0.5, 0.3333, 0.4639], ["N", 0.6667, 0.6667, 0.4639], ["N", 0.8333, 1.0, 0.4639], ["N", 0.6667, 0.1667, 0.4639], ["N", 0.8333, 0.5, 0.4639], ["N", 0.0, 0.8333, 0.4639], ["N", 1.0, 0.3333, 0.4639], ["Ga", 0.1667, 0.6667, 0.423], ["Ga", 0.3333, 1.0, 0.423], ["Ga", 0.1667, 0.1667, 0.423], ["Ga", 0.3333, 0.5, 0.423], ["Ga", 0.5, 0.8333, 0.423], ["Ga", 0.5, 0.3333, 0.423], ["Ga", 0.6667, 0.6667, 0.423], ["Ga", 0.8333, 1.0, 0.423], ["Ga", 0.6667, 0.1667, 0.423], ["Ga", 0.8333, 0.5, 0.423], ["Ga", 0.0, 0.8333, 0.423], ["Ga", 1.0, 0.3333, 0.423], ["N", 0.0, 0.5, 0.4097], ["N", 0.1667, 0.8333, 0.4097], ["N", 0.0, 0.0, 0.4097], ["N", 0.1667, 0.3333, 0.4097], ["N", 0.3333, 0.6667, 0.4097], ["N", 0.3333, 0.1667, 0.4097], ["N", 0.5, 0.5, 0.4097], ["N", 0.6667, 0.8333, 0.4097], ["N", 0.5, 0.0, 0.4097], ["N", 0.6667, 0.3333, 0.4097], ["N", 0.8333, 0.6667, 0.4097], ["N", 0.8333, 0.1667, 0.4097], ["Ga", 0.0, 0.5, 0.3688], ["Ga", 0.1667, 0.8333, 0.3688], ["Ga", 0.0, 0.0, 0.3688], ["Ga", 0.1667, 0.3333, 0.3688], ["Ga", 0.3333, 0.6667, 0.3688], ["Ga", 0.3333, 0.1667, 0.3688], ["Ga", 0.5, 0.5, 0.3688], ["Ga", 0.6667, 0.8333, 0.3688], ["Ga", 0.5, 0.0, 0.3688], ["Ga", 0.6667, 0.3333, 0.3688], ["Ga", 0.8333, 0.6667, 0.3688], ["Ga", 0.8333, 0.1667, 0.3688], ["N", 0.1667, 0.6667, 0.3555], ["N", 0.3333, 1.0, 0.3555], ["N", 0.1667, 0.1667, 0.3555], ["N", 0.3333, 0.5, 0.3555], ["N", 0.5, 0.8333, 0.3555], ["N", 0.5, 0.3333, 0.3555], ["N", 0.6667, 0.6667, 0.3555], ["N", 0.8333, 1.0, 0.3555], ["N", 0.6667, 0.1667, 0.3555], ["N", 0.8333, 0.5, 0.3555], ["N", 0.0, 0.8333, 0.3555], ["N", 1.0, 0.3333, 0.3555], ["H", 0.3333, 1.0, 0.3342], ["H", 0.1667, 0.1667, 0.3342], ["H", 0.3333, 0.5, 0.3342], ["H", 0.5, 0.8333, 0.3342], ["H", 0.6667, 0.6667, 0.3342], ["H", 0.6667, 0.1667, 0.3342], ["H", 0.8333, 0.5, 0.3342], ["H", 0.0, 0.8333, 0.3342], ["H", 1.0, 0.3333, 0.3342], ["Ga", 0.9916, 0.4946, 0.9983], ["Ga", 0.1714, 0.8329, 0.9965], ["Ga", 0.0003, 0.9978, 0.9977], ["Ga", 0.175, 0.34, 0.9976], ["Ga", 0.3242, 0.6625, 0.9977], ["Ga", 0.3317, 0.1653, 0.009], ["Ga", 0.5051, 0.5109, 0.9987], ["Ga", 0.6636, 0.8361, 0.0101], ["Ga", 0.5078, 0.0109, 0.9997], ["Ga", 0.6655, 0.3374, 0.9979], ["Ga", 0.8407, 0.6696, 0.9999], ["Ga", 0.8395, 0.1707, 0.9977], ["N", 0.1609, 0.6644, 0.0125], ["N", 0.3356, 0.9994, 0.0137], ["N", 0.1636, 0.1662, 0.0131], ["N", 0.3375, 0.5054, 0.0132], ["N", 0.4942, 0.8345, 0.0129], ["N", 0.4983, 0.3376, 0.0132], ["N", 0.6724, 0.6719, 0.0144], ["N", 0.8356, 0.0022, 0.0135], ["N", 0.6749, 0.1753, 0.013], ["N", 0.8286, 0.4998, 0.0137], ["N", 0.0081, 0.8377, 0.0127], ["N", 0.006, 0.3341, 0.0125], ["Ga", 0.1647, 0.6658, 0.053], ["Ga", 0.3326, 0.9967, 0.0547], ["Ga", 0.1635, 0.1671, 0.0544], ["Ga", 0.3334, 0.5007, 0.0534], ["Ga", 0.4953, 0.8326, 0.0546], ["Ga", 0.5028, 0.3363, 0.0545], ["Ga", 0.6679, 0.6648, 0.0551], ["Ga", 0.8368, 0.0037, 0.0547], ["Ga", 0.669, 0.1691, 0.0534], ["Ga", 0.8332, 0.4997, 0.0538], ["Ga", 0.0019, 0.8341, 0.0532], ["Ga", 0.0012, 0.3343, 0.053], ["N", 0.0, 0.5, 0.0676], ["N", 0.1667, 0.8333, 0.0676], ["N", 0.0, 0.0, 0.0676], ["N", 0.1667, 0.3333, 0.0676], ["N", 0.3333, 0.6667, 0.0676], ["N", 0.3333, 0.1667, 0.0676], ["N", 0.5, 0.5, 0.0676], ["N", 0.6667, 0.8333, 0.0676], ["N", 0.5, 0.0, 0.0676], ["N", 0.6667, 0.3333, 0.0676], ["N", 0.8333, 0.6667, 0.0676], ["N", 0.8333, 0.1667, 0.0676], ["Ga", 0.0, 0.5, 0.1084], ["Ga", 0.1667, 0.8333, 0.1084], ["Ga", 0.0, 0.0, 0.1084], ["Ga", 0.1667, 0.3333, 0.1084], ["Ga", 0.3333, 0.6667, 0.1084], ["Ga", 0.3333, 0.1667, 0.1084], ["Ga", 0.5, 0.5, 0.1084], ["Ga", 0.6667, 0.8333, 0.1084], ["Ga", 0.5, 0.0, 0.1084], ["Ga", 0.6667, 0.3333, 0.1084], ["Ga", 0.8333, 0.6667, 0.1084], ["Ga", 0.8333, 0.1667, 0.1084], ["N", 0.1667, 0.6667, 0.1218], ["N", 0.3333, 1.0, 0.1218], ["N", 0.1667, 0.1667, 0.1218], ["N", 0.3333, 0.5, 0.1218], ["N", 0.5, 0.8333, 0.1218], ["N", 0.5, 0.3333, 0.1218], ["N", 0.6667, 0.6667, 0.1218], ["N", 0.8333, 1.0, 0.1218], ["N", 0.6667, 0.1667, 0.1218], ["N", 0.8333, 0.5, 0.1218], ["N", 0.0, 0.8333, 0.1218], ["N", 1.0, 0.3333, 0.1218], ["Ga", 0.1667, 0.6667, 0.1626], ["Ga", 0.3333, 1.0, 0.1626], ["Ga", 0.1667, 0.1667, 0.1626], ["Ga", 0.3333, 0.5, 0.1626], ["Ga", 0.5, 0.8333, 0.1626], ["Ga", 0.5, 0.3333, 0.1626], ["Ga", 0.6667, 0.6667, 0.1626], ["Ga", 0.8333, 1.0, 0.1626], ["Ga", 0.6667, 0.1667, 0.1626], ["Ga", 0.8333, 0.5, 0.1626], ["Ga", 0.0, 0.8333, 0.1626], ["Ga", 1.0, 0.3333, 0.1626], ["N", 0.0, 0.5, 0.176], ["N", 0.1667, 0.8333, 0.176], ["N", 0.0, 0.0, 0.176], ["N", 0.1667, 0.3333, 0.176], ["N", 0.3333, 0.6667, 0.176], ["N", 0.3333, 0.1667, 0.176], ["N", 0.5, 0.5, 0.176], ["N", 0.6667, 0.8333, 0.176], ["N", 0.5, 0.0, 0.176], ["N", 0.6667, 0.3333, 0.176], ["N", 0.8333, 0.6667, 0.176], ["N", 0.8333, 0.1667, 0.176], ["Ga", 0.0, 0.5, 0.2169], ["Ga", 0.1667, 0.8333, 0.2169], ["Ga", 0.0, 0.0, 0.2169], ["Ga", 0.1667, 0.3333, 0.2169], ["Ga", 0.3333, 0.6667, 0.2169], ["Ga", 0.3333, 0.1667, 0.2169], ["Ga", 0.5, 0.5, 0.2169], ["Ga", 0.6667, 0.8333, 0.2169], ["Ga", 0.5, 0.0, 0.2169], ["Ga", 0.6667, 0.3333, 0.2169], ["Ga", 0.8333, 0.6667, 0.2169], ["Ga", 0.8333, 0.1667, 0.2169], ["N", 0.1667, 0.6667, 0.2302], ["N", 0.3333, 1.0, 0.2302], ["N", 0.1667, 0.1667, 0.2302], ["N", 0.3333, 0.5, 0.2302], ["N", 0.5, 0.8333, 0.2302], ["N", 0.5, 0.3333, 0.2302], ["N", 0.6667, 0.6667, 0.2302], ["N", 0.8333, 1.0, 0.2302], ["N", 0.6667, 0.1667, 0.2302], ["N", 0.8333, 0.5, 0.2302], ["N", 0.0, 0.8333, 0.2302], ["N", 1.0, 0.3333, 0.2302], ["H", 0.3333, 1.0, 0.2515], ["H", 0.1667, 0.1667, 0.2515], ["H", 0.3333, 0.5, 0.2515], ["H", 0.5, 0.8333, 0.2515], ["H", 0.6667, 0.6667, 0.2515], ["H", 0.6667, 0.1667, 0.2515], ["H", 0.8333, 0.5, 0.2515], ["H", 0.0, 0.8333, 0.2515], ["H", 1.0, 0.3333, 0.2515], ["O", 0.6246, 0.5858, 0.7367], ["O", 0.5023, 0.4381, 0.9086], ["O", 0.1107, 0.2145, 0.6774], ["Y", 0.4829, 0.7414, 0.705], ["Ca", 0.2703, 0.4377, 0.8195], ["Y", 0.4025, 0.8661, 0.9339], ["O", 0.3555, 0.8111, 0.6769], ["O", 0.2648, 0.6261, 0.7268], ["Ca", 0.0827, 0.2217, 0.7601], ["O", 0.4826, 0.4424, 0.6242], ["O", 0.7245, 0.8171, 0.8546], ["O", 0.9676, 0.6344, 0.9077], ["Ca", 0.512, 0.4189, 0.7044], ["Ca", 0.9682, 0.2191, 0.8651], ["O", 0.5337, 0.0281, 0.8123], ["O", 0.435, 0.2145, 0.8529], ["O", 0.1764, 0.3892, 0.6232], ["Y", 0.4057, 0.8621, 0.7786], ["Y", 0.5595, 0.1056, 0.8593], ["O", 0.0435, 0.8742, 0.8272], ["O", 0.0897, 0.5843, 0.8465], ["Y", 0.3264, 0.3003, 0.8788], ["O", 0.2838, 0.6935, 0.9036], ["O", 0.436, 0.4199, 0.7985], ["Ca", 0.9282, 0.9223, 0.6548], ["O", 0.8972, 0.4508, 0.7865], ["O", 0.217, 0.1757, 0.9143], ["Ca", 0.3968, 0.2954, 0.9453], ["Ca", 0.9674, 0.3077, 0.6479], ["Ca", 0.8423, 0.3976, 0.7019], ["O", 0.7187, 0.8065, 0.6825], ["O", 0.0784, 0.0578, 0.6239], ["O", 0.7338, 0.3587, 0.9049], ["Y", 0.7282, 0.5228, 0.9299], ["O", 0.6268, 0.3307, 0.9604], ["O", 0.8859, 0.0594, 0.8986], ["Ca", 0.4036, 0.5723, 0.9304], ["Y", 0.2606, 0.2641, 0.6434], ["Ca", 0.9479, 0.6234, 0.6491], ["O", 0.3903, 0.5387, 0.6795], ["O", 0.983, 0.9892, 0.9597], ["O", 0.8473, 0.6859, 0.9624], ["Ca", 0.6277, 0.8736, 0.8208], ["Y", 0.725, 0.2073, 0.7931], ["Ca", 0.7453, 0.8135, 0.9495], ["O", 0.853, 0.694, 0.7847], ["O", 0.9351, 0.9606, 0.739], ["O", 0.9489, 0.6027, 0.7278], ["O", 0.5367, 0.5381, 0.9616], ["Y", 0.175, 0.7587, 0.7082], ["O", 0.4028, 0.198, 0.678], ["O", 0.5237, 0.0357, 0.9626], ["O", 0.8408, 0.72, 0.6252], ["Y", 0.0316, 0.1842, 0.9324], ["Y", 0.6413, 0.9863, 0.6542], ["O", 0.6213, 0.0876, 0.755], ["O", 0.1612, 0.2331, 0.8469], ["Ca", 0.3967, 0.2514, 0.7668], ["O", 0.5101, 0.8832, 0.8603], ["O", 0.7784, 0.2455, 0.8469], ["O", 0.691, 0.2055, 0.6724], ["O", 0.0715, 0.5114, 0.6758], ["Y", 0.6725, 0.9058, 0.8916], ["Y", 0.0044, 0.6626, 0.8114], ["O", 0.311, 0.971, 0.726], ["Ca", 0.8374, 0.7487, 0.7143], ["Y", 0.8884, 0.4659, 0.8722], ["Y", 0.0919, 0.5555, 0.929], ["Ca", 0.6249, 0.6335, 0.6495], ["O", 0.561, 0.8016, 0.9296], ["O", 0.3018, 0.6557, 0.9601], ["O", 0.4126, 0.7065, 0.8074], ["O", 0.706, 0.4858, 0.6698], ["Y", 0.7495, 0.501, 0.759], ["Y", 0.5336, 0.1086, 0.7134], ["Y", 0.9534, 0.9191, 0.7847], ["O", 0.2861, 0.3054, 0.7302], ["O", 0.6026, 0.8033, 0.6254], ["O", 0.844, 0.1512, 0.96], ["Ca", 0.4375, 0.5741, 0.767], ["O", 0.1881, 0.4302, 0.7779], ["O", 0.8197, 0.1128, 0.6261], ["O", 0.6112, 0.3153, 0.7866], ["O", 0.6217, 0.9729, 0.7025], ["O", 0.7886, 0.5674, 0.8509], ["O", 0.0657, 0.853, 0.682], ["O", 0.3817, 0.5245, 0.8643], ["O", 0.8243, 0.0314, 0.7877], ["Ca", 0.5923, 0.4079, 0.8239], ["O", 0.9119, 0.4428, 0.6217], ["O", 0.5724, 0.0457, 0.9049], ["O", 0.1995, 0.8454, 0.9585], ["O", 0.1723, 0.1, 0.7824], ["O", 0.6323, 0.3277, 0.7262], ["Ca", 0.9093, 0.8034, 0.8657], ["O", 0.2125, 0.3364, 0.9605], ["Y", 0.0802, 0.5224, 0.759], ["Ca", 0.2924, 0.9595, 0.6494], ["Ca", 0.0271, 0.8364, 0.9344], ["Y", 0.7381, 0.9863, 0.7419], ["O", 0.3655, 0.1619, 0.6226], ["Ca", 0.2634, 0.623, 0.6477], ["Y", 0.7028, 0.204, 0.9364], ["O", 0.943, 0.4587, 0.9621], ["O", 0.9899, 0.3278, 0.7303], ["Y", 0.1825, 0.4079, 0.7039], ["O", 0.0307, 0.365, 0.9044], ["O", 0.1674, 0.7668, 0.6241], ["O", 0.5381, 0.8013, 0.7511], ["Ca", 0.6134, 0.6008, 0.8733], ["Ca", 0.2257, 0.0904, 0.8259], ["O", 0.1763, 0.7352, 0.7813], ["Y", 0.5797, 0.2848, 0.6482], ["Ca", 0.1835, 0.0817, 0.7087], ["O", 0.767, 0.7329, 0.9085], ["Y", 0.315, 0.6818, 0.8591], ["O", 0.5069, 0.024, 0.6266]]}, "definitions": "The barrier for holes is the channel's valence edge less the insulator's, and that for electrons is the insulator's conduction edge less the channel's. By our own rule, the glass's valence edge passes over one filled level for every 20 anions, which in oxides usually puts it 0.2 to 0.7 eV under the highest, and with nitrogen can put it further. Its conduction edge passes over up to as many empty levels that are spread over fewer than ten atoms.", "run_times": ["r²SCAN and HSE06 on the channel's crystal (4 atoms): 11 s on 16 vCPUs (Intel Xeon).", "melt, quench and vibrations of the glass with PET-MAD, 6 runs (108 atoms): 1,524 to 2,472 s each on 4 vCPUs (AMD EPYC).", "r²SCAN relaxation of the glass in the DFT code, 6 runs (108 atoms): 68 to 1,044 s each on 16 vCPUs (AMD EPYC, Intel Xeon).", "levels of the glass in the DFT code, once with HSE06 and twice with dielectric-dependent PBE0, 6 runs (108 atoms): 237 to 652 s each on 16 vCPUs (AMD EPYC, Intel Xeon).", "melt and quench of the insulator on the channel with PET-MAD, 10 runs (285 atoms): 1,079 to 2,873 s each on 16 vCPUs (AMD EPYC, Intel Xeon).", "r²SCAN relaxation of the stack in the DFT code, 10 runs (375 atoms): 447 to 1,017 s each on 16 vCPUs (AMD EPYC, Intel Xeon)."]}